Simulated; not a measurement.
{"formula": "Ti2Pd2Zn3", "space_group": "C2/m", "property": "orbital make-up of the electronic states", "method": {"name": "r²SCAN, with Löwdin's projections of the states", "program": "our DFT code", "known_error": "In our tests on 61 crystals, our DFT code and VASP agreed within 0.05 eV on a centre and 1 point on a share nine times in ten, but another choice of orbitals often changes a share by 10 to 60% of itself, and typically moves a centre by 0.1 eV, or by 0.3 for an early metal's d and 0.7 for a metal's p."}, "notes": ["Our DFT code projects the states on free atoms' orbitals, made orthogonal by Löwdin's method, and our own script averages over energy, so counts and shares are approximate.", "A shell's centre is the mean energy of the middle 80% of its filled states, over all its element's atoms, and its marks are the means around their 10% and 90% points. Its count includes its share of the bonds, so a formally empty shell has one too.", "In our tests against measurement (in arXiv:1505.05245 and arXiv:2007.11150), r²SCAN put the d states of Zn and Cd 1.6 to 3.2 eV too high.", "Energies are from the Fermi level, and states are counted down to −12 eV, or −17 for Ti 3d and Zn 3d. A shell may have gaps between its marks, so its centre is a mean and needn't be a level. Weight in a distant band can pull a mark far out, and the centre too.", "Densities of states are of both spins, and are converged to about 5%, except beside narrow peaks and in dips. Those at the Fermi level are averaged over about 0.1 eV, so beside a steep edge they take in its tail.", "The rest of the states lies in shells that aren't named, such as most elements' outer s, or in no orbital, as between the atoms. Most metals' empty p shells aren't projected on, so their neighbours' counts and shares take in part of that weight."], "values": {"filled_shells": {"Ti 3d": {"electrons_per_atom": 3.0, "centre_eV": -1.98, "lower_mark_eV": -5.1, "upper_mark_eV": -0.3}, "Pd 4d": {"electrons_per_atom": 9.3, "centre_eV": -4.03, "lower_mark_eV": -5.3, "upper_mark_eV": -3.0}, "Zn 3d": {"electrons_per_atom": 10.0, "centre_eV": -7.61, "lower_mark_eV": -8.1, "upper_mark_eV": -7.1}}, "states_at_the_fermi_level_per_eV_per_atom": 0.35, "mean_states_per_eV_per_atom_in_ranges_from_the_fermi_level": {"−1.5 to 0 eV": 0.52, "−0.3 to 0 eV": 0.47, "0 to 0.3 eV": 0.41, "0 to 1.5 eV": 0.99}, "shares_at_the_fermi_level_percent": {"Ti 3d": 61, "Pd 4d": 10, "Zn 3d": 1, "the rest": 28}, "states_at_the_fermi_level_per_eV_per_atom_of_its_element": {"Ti 3d": 0.74, "Pd 4d": 0.12, "Zn 3d": 0.006}}, "structure": {"cell": {"a": 7.883, "b": 4.43, "c": 7.213, "beta": 122.24}, "sites": [["Ti", "4i", 0.2433, 0, 0.8216], ["Pd", "4i", 0.4509, 0, 0.2435], ["Zn", "2a", 0, 0, 0], ["Zn", "4i", 0.1976, 0, 0.3949]], "relaxed_in": "r²SCAN", "starting_structure": "a calculated one from the Alexandria database"}, "ground_state": {"method": "r²SCAN", "program": "our DFT code", "energy_above_hull_meV_per_atom": 74, "magnetic_order": "none"}, "notes_on_the_results": {"notes": ["Within 1.5 eV of the Fermi level the density of states, per eV and atom and averaged over about 0.1 eV, is highest (1.63) at +1.15 eV. Within 1.5 eV of the Fermi level it is lowest (0.34) at −0.05 eV."]}, "run_times": {"this_property": ["Our DFT code, r²SCAN single point with density of states (7 atoms, 10×10×10 k-mesh, 18×18×18 k-mesh for the density of states): 49 s on 16 vCPUs (AMD EPYC)."]}}